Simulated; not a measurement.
{"property": "XPS core-level shifts at a defect", "host": "α-Al₂O₃", "formula": "Al2O3", "space_group": "R-3c", "defect": "an interstitial N", "symbol": "N_i(+3)", "charge": 3, "series": ["Core-level shifts of N in α-Al₂O₃", "Core-level shifts of the host's atoms around an interstitial guest in α-Al₂O₃"], "method": "Every value is calculated by DFT, and not measured, in the plane-wave PAW program VASP 6.6.1. The cell has 190 sites, on a lattice from r²SCAN in our DFT code, with one mean-value k-point, a cutoff of 410 eV and the PAW files Al_GW, N and O. The start is the lowest state of this charge in an earlier search of many sites, shapes and spins, in r²SCAN and HSE06. Its relaxation is in the meta-GGA r²SCAN, as a closed shell. That state's bonds, charges and core levels are used to choose at most three atoms, within 5.5 Å of the defect. On that structure, r²SCAN, the screened hybrid HSE06 and the GGA PBEsol give each one's binding energy as the difference of two total energies (ΔSCF), without and with a whole core hole. Its electron leaves the cell, the valence electrons relax, and the atoms and the other core electrons are held. The hole has no spin, and there is no spin–orbit coupling. Such an energy holds a constant of the PAW file, so only its shift is given, from a reference in the same supercell. Our own code aligns each cell with the perfect one by its far atoms' core levels, and takes out the potential of a charged defect's images, as Kumagai and Oba's point charges (Phys. Rev. B 89, 195205) in the crystal's calculated static permittivity. Bader charges are from critic2, with the smooth valence density summed in the whole density's basins, so they can differ from all-electron ones. The warm-ups start from neutral atoms' density, which in a charged cell draws a harmless warning from VASP's mixer (BRMIX).", "definitions": "A positive shift is to a higher binding energy. It's that between two peaks of one sample, with one Fermi level, in the limit of few defects. A defect that moves the Fermi level also moves all the peaks together, which isn't counted. A charged defect's own potential is counted, with no screening by free carriers or by a nearby defect of the other sign. The initial-state part is from the Kohn–Sham core level in the ground state, and the screening part is the rest, which is negative where the electrons screen the hole better than at the reference. The final state is the one that an SCF with a closed shell reached, and there are no satellites, widths or intensities. Few atoms lie beside a dilute defect, so a shift doesn't show that its peak could be seen. A small v is a vacancy.", "lab_check": "This method missed its lab check, whose mark was a mean miss of 25%. On 36 shifts of a host's atom with one or two known bonds changed, r²SCAN's mean miss was 0.63 eV, or 56% of the measured shifts' mean size (59% in HSE06 and 52% in PBEsol). Of the 34 that were measured at 0.3 eV or more, it gave 33 the right sign and 1 almost no shift, but it gave the smaller shift of Si–H in silicon the wrong sign. All are lines of O, C, Si, Ge or As, so no metal's line was checked, and none was measured at a lone defect in a bulk crystal. They are of the same bond at a surface, at an interface or in a film, where its strain, screening and charge differ. Our shift was too large in 13 of the 14 where our defect was charged (mostly O–H), and too small in 15 of the 22 where it was neutral. On 6 shifts between two forms of a guest, mostly in heavily doped or implanted samples, r²SCAN's mean miss was 2.55 eV (89%), with every sign right. Most of that miss is from two shifts in SiO₂ between forms of opposite charge, which it made about 2.5 times too large.", "known_error": "In our tests in r²SCAN, a cell about twice as large moved 35 shifts at 16 charged defects by a mean 0.02 eV (1.5% of their mean size) and at most 0.08, and 12 shifts at 6 neutral ones by a mean 0.04 eV (6%) and at most 0.15, at a deep defect in silicon. A cutoff of 600 eV with harder PAW files for the light elements moved 20 shifts by a mean 0.01 eV (0.7%). Like atoms' core levels in the perfect cells differ by up to 0.04 eV, and mostly by under 0.01, so a shift of under 0.1 eV means little. Searching 47 defects again, with three times the random moves, found a state that was over 0.1 eV lower at 5 of their 154 stable charges (3%), all in oxides.", "notes": ["In the search for starts, the same atoms had a lower state as another defect, so this one is metastable.", "In our tests on a few gas molecules, the frozen core of this PAW file for Al put two Al 2p shifts a mean 0.15 eV (12%) off all-electron ΔSCF's in PySCF."], "lines": [{"line": "N 1s", "atom": "N1", "which": "the defect's own N", "neighbours_in_r²SCAN": "3 O at 1.42 to 1.46 Å and 2 Al at 2.19 to 2.29 Å", "Bader_charge_in_r²SCAN_e": 0.39, "against": "the line of N_O(-1) in the same crystal", "shift_eV": {"r²SCAN": 11.71, "HSE06": 11.94, "PBEsol": 11.23}, "agreement_between_methods": "The three methods agree on the sign. They span 0.71 eV, or 6% of their mean size.", "parts_in_r²SCAN_eV": {"initial_state": 11.79, "screening": -0.08}, "alignment_and_images_included_in_r²SCAN_eV": 1.42, "reference_sites_in_r²SCAN": [{"neighbours": "4 Al at 1.82 to 1.89 Å", "Bader_charge_e": -2.32}]}, {"line": "O 1s", "atom": "O3", "which": "the O whose bonds the defect changes most, or one of several such, which is on or near a site of its own, 1.4 Å from the nearest part of the defect", "neighbours_in_r²SCAN": "1 N at 1.43 Å and 2 Al at 1.94 to 1.97 Å", "Bader_charge_in_r²SCAN_e": -1.03, "against": "the line of O in the perfect crystal", "shift_eV": {"r²SCAN": 4.0, "HSE06": 4.14, "PBEsol": 3.84}, "agreement_between_methods": "The three methods agree on the sign. They span 0.30 eV, or 8% of their mean size.", "parts_in_r²SCAN_eV": {"initial_state": 4.52, "screening": -0.52}, "alignment_and_images_included_in_r²SCAN_eV": 1.07, "reference_sites_in_r²SCAN": [{"neighbours": "4 Al at 1.86 to 1.97 Å", "Bader_charge_e": -1.67}]}, {"line": "Al 2p", "atom": "Al5", "which": "the Al whose bonds the defect changes most, or one of several such, which is on or near a site of its own, 2.2 Å from the nearest part of the defect", "neighbours_in_r²SCAN": "6 O at 1.82 to 2.17 Å and 1 N at 2.19 Å", "Bader_charge_in_r²SCAN_e": 2.51, "against": "the line of Al in the perfect crystal", "shift_eV": {"r²SCAN": 1.55, "HSE06": 1.55, "PBEsol": 1.48}, "agreement_between_methods": "The three methods agree on the sign. They span 0.07 eV, or 5% of their mean size.", "parts_in_r²SCAN_eV": {"initial_state": 1.57, "screening": -0.02}, "alignment_and_images_included_in_r²SCAN_eV": 1.05, "reference_sites_in_r²SCAN": [{"neighbours": "6 O at 1.86 to 1.97 Å", "Bader_charge_e": 2.51}]}], "structure_in_r²SCAN": {"shape": "One N lies between the sites, with 3 O at 1.42 to 1.46 Å and 2 Al at 2.19 to 2.29 Å. Of the host's other atoms, these have drawn apart: Al–O from 1.97 to 2.60 Å.", "largest_force_eV_per_Å": 0.03, "triplet_above_the_closed_shell_at_this_structure_and_k_point_eV": 5.11, "nearest_and_most_shifted_atoms": {"columns": "atom, x, y and z (Å from the defect's middle), Bader charge (e), and initial-state shift (eV; Al 2p, N 1s and O 1s) from its own site in the perfect crystal, or for one of the defect's own atoms from its reference", "rows": ["N1 0.000 0.000 0.000 +0.39 +11.79", "O2 0.527 -0.945 -0.922 -1.03 +4.59", "O3 1.097 0.362 0.845 -1.03 +4.52", "O4 -0.882 -0.755 0.887 -1.05 +4.55", "Al5 -0.379 0.676 -2.047 +2.51 +1.57", "Al6 -0.333 0.661 2.171 +2.50 +1.59", "O7 -2.010 0.453 -1.172 -1.65 +1.12", "O8 0.493 2.057 -1.142 -1.65 +1.16", "O9 -1.167 1.913 1.107 -1.65 +1.11", "Al10 2.267 -1.051 0.224 +2.50 +1.60", "Al11 -0.341 -2.477 -0.246 +2.50 +1.52", "O12 1.186 -2.272 1.092 -1.66 +1.34", "Al13 -2.770 -0.806 0.123 +2.51 +1.29", "Al14 2.149 1.954 -0.338 +2.51 +1.36", "O15 2.790 0.357 -1.087 -1.67 +1.45", "O16 -1.921 -2.105 -1.071 -1.67 +1.22", "O17 0.529 1.812 3.259 -1.67 +1.47"]}, "references": {"N_O(-1)": "One N lies on a 4-fold site of O, with 4 Al at 1.82 to 1.89 Å."}, "primitive_cell_Å": ["-4.7596 0.0000 0.0000", "2.3798 -4.1219 0.0000", "-2.3798 1.3740 4.3321"], "supercell_matrix": [[-2, -3, -1], [0, 2, -1], [3, 0, -1]], "nearest_image_Å": 12.7}, "run_times": ["r²SCAN relaxation in VASP, with core levels and a triplet's single point, 2 runs (190 to 191 atoms): 639 to 718 s each on 16 vCPUs (AMD EPYC, Intel Xeon).", "r²SCAN relaxation of the perfect cell in VASP, with core levels and Bader charges (190 atoms): 284 s on 16 vCPUs (AMD EPYC).", "r²SCAN single point in VASP, and its Bader charges in critic2, 3 runs (190 to 191 atoms): 181 to 226 s each on 16 vCPUs (AMD EPYC, Intel Xeon).", "r²SCAN single points without a core hole and with each, in VASP, from a semilocal warm-up, 4 runs (190 to 191 atoms): 305 to 679 s each on 16 vCPUs (AMD EPYC).", "HSE06 single point without a core hole, in VASP, from a semilocal warm-up, 3 runs (190 to 191 atoms): 892 to 1,081 s each on 16 vCPUs (AMD EPYC, Intel Xeon).", "HSE06 single point with a core hole, in VASP, from a semilocal warm-up, 6 runs (190 to 191 atoms): 924 to 1,593 s each on 16 vCPUs (AMD EPYC, Intel Xeon).", "PBEsol single points without a core hole and with each, in VASP, from a semilocal warm-up, 4 runs (190 to 191 atoms): 177 to 511 s each on 16 vCPUs (AMD EPYC).", "PBEsol single point without a core hole, in VASP, from a semilocal warm-up (190 atoms): 63 s on 16 vCPUs (Intel Xeon)."]}